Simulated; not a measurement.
{"formula": "RbNaMnBr4", "space_group": "P2_1/m", "property": "magnetic ground state among collinear orders", "method": {"name": "r²SCAN+U+rVV10 (U = 1.7 eV on Mn)", "program": "dft", "known_error": "On oxides and halides with a U in our tests, it told rightly whether a magnet has a net moment or is an antiferromagnet in 158 of 184, missed measured ordered moments by 0.3 μB on average, and gave an order to 10 of 11 that really have none. Its competing phases and elements may have used any of our builds. Put on one zero, their energies agreed within 0.13 meV per atom in nine of ten, but about one magnetic run in fifty ended in another state."}, "notes": ["The moments are spins alone, and a site's is that within a sphere whose radius is about 0.4 of its atom's shortest bond.", "In our tests on five chlorides and bromides, the gap in r²SCAN with a U was up to 1.5 eV too narrow."], "caution": "Some of these results are doubtful; see the notes after them.", "structure": {"cell": {"a": 7.05, "b": 7.369, "c": 9.074, "beta": 107.24}, "sites": [["Rb", "2e", 0.2315, 0.25, 0.053], ["Na", "2e", 0.2201, 0.25, 0.5556], ["Mn", "2e", 0.7692, 0.25, 0.6714], ["Br", "2e", 0.5343, 0.25, 0.408], ["Br", "2e", 0.5888, 0.25, 0.8698], ["Br", "4f", -0.0157, 0.4937, 0.28]], "relaxed_in": "r²SCAN+U+rVV10 (U = 1.7 eV on Mn)", "starting_structure": "a calculated one, made by putting other elements into a structure from the Materials Project or the Crystallography Open Database and relaxing it with the learned potential PET-OMat"}, "values": {"magnetic_order": "antiferromagnetic", "kind_of_order_is_decided_in_this_method": true, "net_moment_μB_per_formula_unit": 0.0, "site_moments_μB": {"Mn": [4.38, -4.38]}, "list_of_orders": [{"order": "spins opposed in all of the Mn–Mn pairs at 5.54 Å, none at 6.31 Å, all at 6.94 Å and all at 7.05 Å", "energy_meV_per_magnetic_atom": -1.1}, {"order": "spins opposed in half of the Mn–Mn pairs at 5.54 Å, half at 6.31 Å, half at 6.94 Å and all at 7.05 Å", "energy_meV_per_magnetic_atom": -1.0}, {"order": "spins opposed in all of the Mn–Mn pairs at 5.54 Å, none at 6.31 Å, none at 6.94 Å and all at 7.05 Å", "energy_meV_per_magnetic_atom": -1.0}, {"order": "spins opposed in half of the Mn–Mn pairs at 5.54 Å, half at 6.31 Å, half at 6.94 Å and none at 7.05 Å", "energy_meV_per_magnetic_atom": -0.9}, {"order": "the ground state's order (spins opposed in all of the Mn–Mn pairs at 5.54 Å, all at 6.31 Å, all at 6.94 Å and none at 7.05 Å)", "energy_meV_per_magnetic_atom": -0.9}, {"order": "parallel spins", "energy_meV_per_magnetic_atom": 0}]}, "ground_state": {"method": "r²SCAN+U+rVV10", "program": "dft", "energy_above_hull_meV_per_atom": 60}, "notes_on_the_results": {"notes": ["By their coarse meshes of k-points, the list's energies can be several meV off.", "Spins are opposed in all of the Mn–Mn pairs at 5.54 Å and in all at 6.31 Å. The spins form alternating (010) layers, 3.7 Å apart.", "This is the lowest state found from ten collinear starts. The list's distances and energies, per Mn, are from rougher runs with fewer k-points, on the structure relaxed from parallel spins. With the full k-points, and relaxed only where that promised a gain, this state lies 0.9 meV per Mn below parallel spins. Relaxing this order promised next to no gain, so its structure is the one to which the parallel start relaxed. The order that is lowest in the list has no final run to set against this one, so the pattern of the opposed spins is in doubt. The list leaves out further states, from −0.7 up."]}}